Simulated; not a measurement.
{"formula": "Ca2Fe2Si2N", "space_group": "C2/m", "property": "Bader charges", "method": {"name": "r²SCAN, with Bader's analysis of the density", "program": "our DFT code", "known_error": "In our tests on over 100 crystals, our DFT code's and VASP's mean charges of an element differed by 0.01 e in the median, and by about 0.3 e at most, in perchlorates, where our DFT code's match a calculation with all the electrons."}, "notes": ["A Bader charge is not an oxidation state: in a salt it's usually smaller, and in an alloy it also counts how the atoms share the space.", "Our own script averages the atoms' charges, and gives any maximum of the density on a bond between two like atoms of a non-metal or metalloid to those atoms.", "Electrons between the atoms, as in an electride, count as an atom's unless the density has a maximum there.", "The remaining notes are on the crystal's structure and ground state.", "r²SCAN can give a metal moments that are too large, or that the real one lacks, and can choose the wrong order."], "caution": "The crystal's structure or ground state is in some doubt; see the notes after the results.", "values": {"mean_charges_e": {"Ca": 1.39, "Fe": 0.17, "Si": -0.79, "N": -1.53}, "mean_basin_volumes_Å3": {"Ca": 12.9, "Fe": 14.0, "Si": 22.3, "N": 14.1}}, "structure": {"cell": {"a": 10.853, "b": 3.913, "c": 6.983, "beta": 130.63}, "sites": [["Ca", "4i", 0.4363, 0, 0.7131], ["Fe", "4i", 0.1974, 0, 0.0879], ["Si", "4i", 0.1496, 0, 0.7042], ["N", "2a", 0, 0, 0]], "relaxed_in": "r²SCAN", "starting_structure": "a calculated one, made by putting other elements into a structure from the Materials Project or the Crystallography Open Database and relaxing it with the learned potential PET-OMat"}, "ground_state": {"method": "r²SCAN", "program": "our DFT code", "energy_above_hull_meV_per_atom": 106, "magnetic_order": "antiferromagnetic"}, "notes_on_the_results": {"notes": ["The remaining notes are on the crystal's structure and ground state.", "In its magnetic order, a distortion strains the crystal by up to 0.3% and shifts atoms by up to 0.01 Å, which is averaged out in the structure that is given."]}, "run_times": {"this_property": ["Our DFT code, r²SCAN single point with Bader charges (14 atoms, 480 k-points, spin-polarised): 86 s on 16 vCPUs (Intel Xeon)."]}}